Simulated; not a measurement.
{"series": "A molecule breaks one of a surface atom's bonds (the etchant: HF; the surface: amorphous SiO₂ with 4.1 OH per nm²; the site: 1; the bond: to *O (a back bond); the atom's end groups: F₂; the atom's bonds to the solid: 2; the earlier steps: 1 × HF)", "what_changes": "the proton's relay", "about": "These values are gathered from the members' own records, and the series may have further members that aren't given here. A pair of members is compared in the methods that have both. The methods disagree on it if two put it in opposite orders, each by more than any stated margin, and it's otherwise too close to tell if one is within that margin. Signs are counted likewise. A percentage is null where the mean size is within the margin. Agreement between methods doesn't show that they're right.", "quantities": [{"quantity": "the barrier from the lowest earlier minimum on the surface to the saddle, in eV", "methods_and_checks": ["Plane-wave PAW DFT on slabs in VASP 6.6.1, with no zero-point terms. A learned potential proposed the structures, r²SCAN+rVV10 converged them, and any other method is a single point on those. Where 17 saddles from the same search were set against experiments, mostly for small molecules on silicon and metals, r²SCAN+rVV10's energy from the gas was off by 0.38 eV on average (70% of their mean size), and too low in 16. Against seven measured activation energies of eliminations from silanes, halodisilanes and germanes in the gas, r²SCAN+rVV10 with zero-point terms was off by 0.18 eV on average (8%), and missed our mark on the changes between like reactions (0.28 eV off, or about 100% of their mean size). On those molecules ωB97M-V (7%) and CCSD(T) (5%) met our marks. The highest step of one atom's removal didn't predict the measured activation energies of eight whole etches of Si and SiO₂, and missed our mark. Three of those, all by halogens or their atoms, had a stage for which no path to a stable product was found, and the other five were off by 0.8 eV on average (about 80%). These checks, and any counts of repeated searches, are from calculations in our DFT code, another code. The quickest 26 of 28 steps that were searched afresh in both codes had the same sort of outcome, though in one a search found only a part of the path. Their r²SCAN+rVV10 barriers and other energies differed by a mean 0.018 eV (under 2%), and by at most 0.05 eV but for two reaction energies (0.13 and 0.28 eV), whose searches probably found different products. The other 2 weren't compared. RPBE has no dispersion term, so can put a state that dispersion binds, as it does a large adsorbed molecule, far too high. The methods' agreement is therefore also counted without it. A value “on a cluster” is a hybrid's on the slab, corrected to the named method on a cluster that is cut from it, and so isn't independent of that hybrid's."], "members": [{"member": "MeOH", "note": "Its own record lists a doubt.", "r²SCAN+rVV10": 0.55, "CCSD(T) on a cluster": 0.61, "HSE06-D3(BJ)": 0.61, "rev-vdW-DF2": 0.6, "RPBE": 0.82, "ωB97M-V on a cluster": 0.55}, {"member": "iPrOH", "note": "Its own record lists a doubt.", "r²SCAN+rVV10": 0.59, "CCSD(T) on a cluster": 0.71, "HSE06-D3(BJ)": 0.69, "rev-vdW-DF2": 0.65, "RPBE": 0.87, "ωB97M-V on a cluster": 0.63}], "agreement": {"margin": 0.03, "all methods but CCSD(T) on a cluster and RPBE and ωB97M-V on a cluster": {"on_each_member's_sign": {"agree": 2, "disagree": 0}, "on_each_pair's_order": {"agree": 1, "disagree": 0}}, "all methods": {"on_each_member's_sign": {"agree": 2, "disagree": 0}, "on_each_pair's_order": {"agree": 1, "disagree": 0}}, "HSE06-D3(BJ) against r²SCAN+rVV10": {"on_each_member's_sign": {"agree": 2, "disagree": 0}, "on_each_pair's_order": {"agree": 1, "disagree": 0}, "mean_difference": 0.08, "mean_absolute_difference_as_percent_of_the_mean_size": 14.0, "mean_absolute_difference_in_changes_between_members_as_percent_of_their_mean_size": 100.0}, "rev-vdW-DF2 against r²SCAN+rVV10": {"on_each_member's_sign": {"agree": 2, "disagree": 0}, "on_each_pair's_order": {"agree": 1, "disagree": 0}, "mean_difference": 0.055, "mean_absolute_difference_as_percent_of_the_mean_size": 9.6, "mean_absolute_difference_in_changes_between_members_as_percent_of_their_mean_size": 25.0}, "CCSD(T) on a cluster against r²SCAN+rVV10": {"on_each_member's_sign": {"agree": 2, "disagree": 0}, "on_each_pair's_order": {"agree": 1, "disagree": 0}, "mean_difference": 0.09, "mean_absolute_difference_as_percent_of_the_mean_size": 15.8, "mean_absolute_difference_in_changes_between_members_as_percent_of_their_mean_size": 150.0}, "RPBE against r²SCAN+rVV10": {"on_each_member's_sign": {"agree": 2, "disagree": 0}, "on_each_pair's_order": {"agree": 1, "disagree": 0}, "mean_difference": 0.275, "mean_absolute_difference_as_percent_of_the_mean_size": 48.2, "mean_absolute_difference_in_changes_between_members_as_percent_of_their_mean_size": 25.0}, "ωB97M-V on a cluster against r²SCAN+rVV10": {"on_each_member's_sign": {"agree": 2, "disagree": 0}, "on_each_pair's_order": {"agree": 1, "disagree": 0}, "mean_difference": 0.02, "mean_absolute_difference_as_percent_of_the_mean_size": 3.5, "mean_absolute_difference_in_changes_between_members_as_percent_of_their_mean_size": 100.0}}}, {"quantity": "the largest rise on the whole way from the reactants to the products, any desorption included, in eV", "methods_and_checks": ["Plane-wave PAW DFT on slabs in VASP 6.6.1, with no zero-point terms. A learned potential proposed the structures, r²SCAN+rVV10 converged them, and any other method is a single point on those. Where 17 saddles from the same search were set against experiments, mostly for small molecules on silicon and metals, r²SCAN+rVV10's energy from the gas was off by 0.38 eV on average (70% of their mean size), and too low in 16. Against seven measured activation energies of eliminations from silanes, halodisilanes and germanes in the gas, r²SCAN+rVV10 with zero-point terms was off by 0.18 eV on average (8%), and missed our mark on the changes between like reactions (0.28 eV off, or about 100% of their mean size). On those molecules ωB97M-V (7%) and CCSD(T) (5%) met our marks. The highest step of one atom's removal didn't predict the measured activation energies of eight whole etches of Si and SiO₂, and missed our mark. Three of those, all by halogens or their atoms, had a stage for which no path to a stable product was found, and the other five were off by 0.8 eV on average (about 80%). These checks, and any counts of repeated searches, are from calculations in our DFT code, another code. The quickest 26 of 28 steps that were searched afresh in both codes had the same sort of outcome, though in one a search found only a part of the path. Their r²SCAN+rVV10 barriers and other energies differed by a mean 0.018 eV (under 2%), and by at most 0.05 eV but for two reaction energies (0.13 and 0.28 eV), whose searches probably found different products. The other 2 weren't compared. RPBE has no dispersion term, so can put a state that dispersion binds, as it does a large adsorbed molecule, far too high. The methods' agreement is therefore also counted without it. A value “on a cluster” is a hybrid's on the slab, corrected to the named method on a cluster that is cut from it, and so isn't independent of that hybrid's."], "members": [{"member": "MeOH", "note": "Its own record lists a doubt. It includes the relay's own desorption.", "r²SCAN+rVV10": 0.97, "CCSD(T) on a cluster": 0.9, "HSE06-D3(BJ)": 0.98, "rev-vdW-DF2": 0.98, "RPBE": 0.82, "ωB97M-V on a cluster": 0.91}, {"member": "iPrOH", "note": "Its own record lists a doubt. It includes the relay's own desorption.", "r²SCAN+rVV10": 1.08, "CCSD(T) on a cluster": 1.0, "HSE06-D3(BJ)": 1.08, "rev-vdW-DF2": 1.06, "RPBE": 0.87, "ωB97M-V on a cluster": 1.01}], "agreement": {"margin": 0.03, "all methods but CCSD(T) on a cluster and RPBE and ωB97M-V on a cluster": {"on_each_member's_sign": {"agree": 2, "disagree": 0}, "on_each_pair's_order": {"agree": 1, "disagree": 0}}, "all methods": {"on_each_member's_sign": {"agree": 2, "disagree": 0}, "on_each_pair's_order": {"agree": 1, "disagree": 0}}, "HSE06-D3(BJ) against r²SCAN+rVV10": {"on_each_member's_sign": {"agree": 2, "disagree": 0}, "on_each_pair's_order": {"agree": 1, "disagree": 0}, "mean_difference": 0.005, "mean_absolute_difference_as_percent_of_the_mean_size": 0.5, "mean_absolute_difference_in_changes_between_members_as_percent_of_their_mean_size": 9.1}, "rev-vdW-DF2 against r²SCAN+rVV10": {"on_each_member's_sign": {"agree": 2, "disagree": 0}, "on_each_pair's_order": {"agree": 1, "disagree": 0}, "mean_difference": -0.005, "mean_absolute_difference_as_percent_of_the_mean_size": 1.5, "mean_absolute_difference_in_changes_between_members_as_percent_of_their_mean_size": 27.3}, "CCSD(T) on a cluster against r²SCAN+rVV10": {"on_each_member's_sign": {"agree": 2, "disagree": 0}, "on_each_pair's_order": {"agree": 1, "disagree": 0}, "mean_difference": -0.075, "mean_absolute_difference_as_percent_of_the_mean_size": 7.3, "mean_absolute_difference_in_changes_between_members_as_percent_of_their_mean_size": 9.1}, "RPBE against r²SCAN+rVV10": {"on_each_member's_sign": {"agree": 2, "disagree": 0}, "on_each_pair's_order": {"agree": 1, "disagree": 0}, "mean_difference": -0.18, "mean_absolute_difference_as_percent_of_the_mean_size": 17.6, "mean_absolute_difference_in_changes_between_members_as_percent_of_their_mean_size": 54.5}, "ωB97M-V on a cluster against r²SCAN+rVV10": {"on_each_member's_sign": {"agree": 2, "disagree": 0}, "on_each_pair's_order": {"agree": 1, "disagree": 0}, "mean_difference": -0.065, "mean_absolute_difference_as_percent_of_the_mean_size": 6.3, "mean_absolute_difference_in_changes_between_members_as_percent_of_their_mean_size": 9.1}}}, {"quantity": "the saddle's energy from the gas, in eV", "methods_and_checks": ["Plane-wave PAW DFT on slabs in VASP 6.6.1, with no zero-point terms. A learned potential proposed the structures, r²SCAN+rVV10 converged them, and any other method is a single point on those. Where 17 saddles from the same search were set against experiments, mostly for small molecules on silicon and metals, r²SCAN+rVV10's energy from the gas was off by 0.38 eV on average (70% of their mean size), and too low in 16. Against seven measured activation energies of eliminations from silanes, halodisilanes and germanes in the gas, r²SCAN+rVV10 with zero-point terms was off by 0.18 eV on average (8%), and missed our mark on the changes between like reactions (0.28 eV off, or about 100% of their mean size). On those molecules ωB97M-V (7%) and CCSD(T) (5%) met our marks. The highest step of one atom's removal didn't predict the measured activation energies of eight whole etches of Si and SiO₂, and missed our mark. Three of those, all by halogens or their atoms, had a stage for which no path to a stable product was found, and the other five were off by 0.8 eV on average (about 80%). These checks, and any counts of repeated searches, are from calculations in our DFT code, another code. The quickest 26 of 28 steps that were searched afresh in both codes had the same sort of outcome, though in one a search found only a part of the path. Their r²SCAN+rVV10 barriers and other energies differed by a mean 0.018 eV (under 2%), and by at most 0.05 eV but for two reaction energies (0.13 and 0.28 eV), whose searches probably found different products. The other 2 weren't compared. RPBE has no dispersion term, so can put a state that dispersion binds, as it does a large adsorbed molecule, far too high. The methods' agreement is therefore also counted without it. A value “on a cluster” is a hybrid's on the slab, corrected to the named method on a cluster that is cut from it, and so isn't independent of that hybrid's."], "members": [{"member": "MeOH", "note": "Its own record lists a doubt.", "r²SCAN+rVV10": -1.08, "CCSD(T) on a cluster": -0.86, "HSE06-D3(BJ)": -0.93, "rev-vdW-DF2": -0.98, "RPBE": 0.07, "ωB97M-V on a cluster": -0.95}, {"member": "iPrOH", "note": "Its own record lists a doubt.", "r²SCAN+rVV10": -1.15, "CCSD(T) on a cluster": -0.84, "HSE06-D3(BJ)": -0.94, "rev-vdW-DF2": -1.0, "RPBE": 0.45, "ωB97M-V on a cluster": -0.96}], "agreement": {"margin": 0.03, "all methods but CCSD(T) on a cluster and RPBE and ωB97M-V on a cluster": {"on_each_member's_sign": {"agree": 2, "disagree": 0}, "on_each_pair's_order": {"agree": 0, "disagree": 0, "too_close_to_tell": 1}}, "all methods": {"on_each_member's_sign": {"agree": 0, "disagree": 2}, "on_each_pair's_order": {"agree": 0, "disagree": 1}}, "HSE06-D3(BJ) against r²SCAN+rVV10": {"on_each_member's_sign": {"agree": 2, "disagree": 0}, "on_each_pair's_order": {"agree": 0, "disagree": 0, "too_close_to_tell": 1}, "mean_difference": 0.18, "mean_absolute_difference_as_percent_of_the_mean_size": 16.1, "mean_absolute_difference_in_changes_between_members_as_percent_of_their_mean_size": 85.7}, "rev-vdW-DF2 against r²SCAN+rVV10": {"on_each_member's_sign": {"agree": 2, "disagree": 0}, "on_each_pair's_order": {"agree": 0, "disagree": 0, "too_close_to_tell": 1}, "mean_difference": 0.125, "mean_absolute_difference_as_percent_of_the_mean_size": 11.2, "mean_absolute_difference_in_changes_between_members_as_percent_of_their_mean_size": 71.4}, "CCSD(T) on a cluster against r²SCAN+rVV10": {"on_each_member's_sign": {"agree": 2, "disagree": 0}, "on_each_pair's_order": {"agree": 0, "disagree": 0, "too_close_to_tell": 1}, "mean_difference": 0.265, "mean_absolute_difference_as_percent_of_the_mean_size": 23.8, "mean_absolute_difference_in_changes_between_members_as_percent_of_their_mean_size": 128.6}, "RPBE against r²SCAN+rVV10": {"on_each_member's_sign": {"agree": 0, "disagree": 2}, "on_each_pair's_order": {"agree": 0, "disagree": 1}, "mean_difference": 1.38, "mean_absolute_difference_as_percent_of_the_mean_size": 123.3, "mean_absolute_difference_in_changes_between_members_as_percent_of_their_mean_size": 642.9}, "ωB97M-V on a cluster against r²SCAN+rVV10": {"on_each_member's_sign": {"agree": 2, "disagree": 0}, "on_each_pair's_order": {"agree": 0, "disagree": 0, "too_close_to_tell": 1}, "mean_difference": 0.16, "mean_absolute_difference_as_percent_of_the_mean_size": 14.3, "mean_absolute_difference_in_changes_between_members_as_percent_of_their_mean_size": 85.7}}}, {"quantity": "the adsorption energy, in eV", "methods_and_checks": ["Plane-wave PAW DFT on slabs in VASP 6.6.1, with no zero-point terms. A learned potential proposed the structures, r²SCAN+rVV10 converged them, and any other method is a single point on those. Where 17 saddles from the same search were set against experiments, mostly for small molecules on silicon and metals, r²SCAN+rVV10's energy from the gas was off by 0.38 eV on average (70% of their mean size), and too low in 16. Against seven measured activation energies of eliminations from silanes, halodisilanes and germanes in the gas, r²SCAN+rVV10 with zero-point terms was off by 0.18 eV on average (8%), and missed our mark on the changes between like reactions (0.28 eV off, or about 100% of their mean size). On those molecules ωB97M-V (7%) and CCSD(T) (5%) met our marks. The highest step of one atom's removal didn't predict the measured activation energies of eight whole etches of Si and SiO₂, and missed our mark. Three of those, all by halogens or their atoms, had a stage for which no path to a stable product was found, and the other five were off by 0.8 eV on average (about 80%). These checks, and any counts of repeated searches, are from calculations in our DFT code, another code. The quickest 26 of 28 steps that were searched afresh in both codes had the same sort of outcome, though in one a search found only a part of the path. Their r²SCAN+rVV10 barriers and other energies differed by a mean 0.018 eV (under 2%), and by at most 0.05 eV but for two reaction energies (0.13 and 0.28 eV), whose searches probably found different products. The other 2 weren't compared. RPBE has no dispersion term, so can put a state that dispersion binds, as it does a large adsorbed molecule, far too high. The methods' agreement is therefore also counted without it. A value “on a cluster” is a hybrid's on the slab, corrected to the named method on a cluster that is cut from it, and so isn't independent of that hybrid's."], "members": [{"member": "MeOH", "note": "Its own record lists a doubt.", "r²SCAN+rVV10": -1.63, "CCSD(T) on a cluster": -1.46, "HSE06-D3(BJ)": -1.54, "rev-vdW-DF2": -1.58, "RPBE": -0.75, "ωB97M-V on a cluster": -1.5}, {"member": "iPrOH", "note": "Its own record lists a doubt.", "r²SCAN+rVV10": -1.74, "CCSD(T) on a cluster": -1.56, "HSE06-D3(BJ)": -1.63, "rev-vdW-DF2": -1.65, "RPBE": -0.42, "ωB97M-V on a cluster": -1.59}], "agreement": {"margin": 0.03, "all methods but CCSD(T) on a cluster and RPBE and ωB97M-V on a cluster": {"on_each_member's_sign": {"agree": 2, "disagree": 0}, "on_each_pair's_order": {"agree": 1, "disagree": 0}}, "all methods": {"on_each_member's_sign": {"agree": 2, "disagree": 0}, "on_each_pair's_order": {"agree": 0, "disagree": 1}}, "HSE06-D3(BJ) against r²SCAN+rVV10": {"on_each_member's_sign": {"agree": 2, "disagree": 0}, "on_each_pair's_order": {"agree": 1, "disagree": 0}, "mean_difference": 0.1, "mean_absolute_difference_as_percent_of_the_mean_size": 5.9, "mean_absolute_difference_in_changes_between_members_as_percent_of_their_mean_size": 18.2}, "rev-vdW-DF2 against r²SCAN+rVV10": {"on_each_member's_sign": {"agree": 2, "disagree": 0}, "on_each_pair's_order": {"agree": 1, "disagree": 0}, "mean_difference": 0.07, "mean_absolute_difference_as_percent_of_the_mean_size": 4.2, "mean_absolute_difference_in_changes_between_members_as_percent_of_their_mean_size": 36.4}, "CCSD(T) on a cluster against r²SCAN+rVV10": {"on_each_member's_sign": {"agree": 2, "disagree": 0}, "on_each_pair's_order": {"agree": 1, "disagree": 0}, "mean_difference": 0.175, "mean_absolute_difference_as_percent_of_the_mean_size": 10.4, "mean_absolute_difference_in_changes_between_members_as_percent_of_their_mean_size": 9.1}, "RPBE against r²SCAN+rVV10": {"on_each_member's_sign": {"agree": 2, "disagree": 0}, "on_each_pair's_order": {"agree": 0, "disagree": 1}, "mean_difference": 1.1, "mean_absolute_difference_as_percent_of_the_mean_size": 65.3, "mean_absolute_difference_in_changes_between_members_as_percent_of_their_mean_size": 400.0}, "ωB97M-V on a cluster against r²SCAN+rVV10": {"on_each_member's_sign": {"agree": 2, "disagree": 0}, "on_each_pair's_order": {"agree": 1, "disagree": 0}, "mean_difference": 0.14, "mean_absolute_difference_as_percent_of_the_mean_size": 8.3, "mean_absolute_difference_in_changes_between_members_as_percent_of_their_mean_size": 18.2}}}, {"quantity": "the reaction energy, in eV", "methods_and_checks": ["Plane-wave PAW DFT on slabs in VASP 6.6.1, with no zero-point terms. A learned potential proposed the structures, r²SCAN+rVV10 converged them, and any other method is a single point on those. Where 17 saddles from the same search were set against experiments, mostly for small molecules on silicon and metals, r²SCAN+rVV10's energy from the gas was off by 0.38 eV on average (70% of their mean size), and too low in 16. Against seven measured activation energies of eliminations from silanes, halodisilanes and germanes in the gas, r²SCAN+rVV10 with zero-point terms was off by 0.18 eV on average (8%), and missed our mark on the changes between like reactions (0.28 eV off, or about 100% of their mean size). On those molecules ωB97M-V (7%) and CCSD(T) (5%) met our marks. The highest step of one atom's removal didn't predict the measured activation energies of eight whole etches of Si and SiO₂, and missed our mark. Three of those, all by halogens or their atoms, had a stage for which no path to a stable product was found, and the other five were off by 0.8 eV on average (about 80%). These checks, and any counts of repeated searches, are from calculations in our DFT code, another code. The quickest 26 of 28 steps that were searched afresh in both codes had the same sort of outcome, though in one a search found only a part of the path. Their r²SCAN+rVV10 barriers and other energies differed by a mean 0.018 eV (under 2%), and by at most 0.05 eV but for two reaction energies (0.13 and 0.28 eV), whose searches probably found different products. The other 2 weren't compared. RPBE has no dispersion term, so can put a state that dispersion binds, as it does a large adsorbed molecule, far too high. The methods' agreement is therefore also counted without it. A value “on a cluster” is a hybrid's on the slab, corrected to the named method on a cluster that is cut from it, and so isn't independent of that hybrid's. A relay comes back unchanged, so it can't change this energy. Any differences here only show which forms of the surface and the product each case's search found."], "members": [{"member": "MeOH", "note": "Its own record lists a doubt.", "r²SCAN+rVV10": -0.66, "CCSD(T) on a cluster": -0.56, "HSE06-D3(BJ)": -0.56, "rev-vdW-DF2": -0.6, "RPBE": -0.46, "ωB97M-V on a cluster": -0.59}, {"member": "iPrOH", "note": "Its own record lists a doubt.", "r²SCAN+rVV10": -0.66, "CCSD(T) on a cluster": -0.55, "HSE06-D3(BJ)": -0.55, "rev-vdW-DF2": -0.59, "RPBE": -0.45, "ωB97M-V on a cluster": -0.58}], "agreement": {"margin": 0.03, "all methods but CCSD(T) on a cluster and RPBE and ωB97M-V on a cluster": {"on_each_member's_sign": {"agree": 2, "disagree": 0}, "on_each_pair's_order": {"agree": 0, "disagree": 0, "too_close_to_tell": 1}}, "all methods": {"on_each_member's_sign": {"agree": 2, "disagree": 0}, "on_each_pair's_order": {"agree": 0, "disagree": 0, "too_close_to_tell": 1}}, "HSE06-D3(BJ) against r²SCAN+rVV10": {"on_each_member's_sign": {"agree": 2, "disagree": 0}, "on_each_pair's_order": {"agree": 0, "disagree": 0, "too_close_to_tell": 1}, "mean_difference": 0.105, "mean_absolute_difference_as_percent_of_the_mean_size": 15.9, "mean_absolute_difference_in_changes_between_members_as_percent_of_their_mean_size": null}, "rev-vdW-DF2 against r²SCAN+rVV10": {"on_each_member's_sign": {"agree": 2, "disagree": 0}, "on_each_pair's_order": {"agree": 0, "disagree": 0, "too_close_to_tell": 1}, "mean_difference": 0.065, "mean_absolute_difference_as_percent_of_the_mean_size": 9.8, "mean_absolute_difference_in_changes_between_members_as_percent_of_their_mean_size": null}, "CCSD(T) on a cluster against r²SCAN+rVV10": {"on_each_member's_sign": {"agree": 2, "disagree": 0}, "on_each_pair's_order": {"agree": 0, "disagree": 0, "too_close_to_tell": 1}, "mean_difference": 0.105, "mean_absolute_difference_as_percent_of_the_mean_size": 15.9, "mean_absolute_difference_in_changes_between_members_as_percent_of_their_mean_size": null}, "RPBE against r²SCAN+rVV10": {"on_each_member's_sign": {"agree": 2, "disagree": 0}, "on_each_pair's_order": {"agree": 0, "disagree": 0, "too_close_to_tell": 1}, "mean_difference": 0.205, "mean_absolute_difference_as_percent_of_the_mean_size": 31.1, "mean_absolute_difference_in_changes_between_members_as_percent_of_their_mean_size": null}, "ωB97M-V on a cluster against r²SCAN+rVV10": {"on_each_member's_sign": {"agree": 2, "disagree": 0}, "on_each_pair's_order": {"agree": 0, "disagree": 0, "too_close_to_tell": 1}, "mean_difference": 0.075, "mean_absolute_difference_as_percent_of_the_mean_size": 11.4, "mean_absolute_difference_in_changes_between_members_as_percent_of_their_mean_size": null}}}]}